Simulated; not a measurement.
{"formula": "ScP5", "space_group": "P2_1/m", "property": "effective masses", "method": {"name": "r²SCAN without spin–orbit coupling or phonons, as the bare bands' conductivity masses, averaged over each edge's carriers at 300 K", "program": "The DFT code and BoltzTraP2 26.3.1"}, "notes": ["A carrier's mass is the harmonic mean over directions.", "The distance to the next band is the least at one k-point, among the states within 0.1 eV of the edge.", "Coordinates of k are in the reciprocal axes of the conventional cell."], "caution": "Some of these results are doubtful; see the notes after them.", "structure": {"cell": {"a": 4.824, "b": 9.172, "c": 5.213, "beta": 103.18}, "sites": [["Sc", "2e", -0.0054, 0.25, 0.3465], ["P", "2e", 0.2624, 0.25, 0.8835], ["P", "4f", 0.2778, 0.5273, 0.4045], ["P", "4f", 0.3825, 0.5949, 0.04]], "relaxed_in": "r²SCAN", "starting_structure": "a calculated one, made by putting other elements into a structure from the Materials Project or the Crystallography Open Database and relaxing it with the learned potential PET-OMat"}, "values": {"electron_mass_mₑ": 0.47, "electron_masses_by_direction_mₑ": {"at 6° from a": 0.35, "at 6° from the normal to the ab plane": 0.51, "along b": 0.62}, "electron_density_of_states_mass_mₑ": 0.7, "effective_density_of_conduction_states_at_300_K_per_cm3": 1.5e+19, "conduction_bottom_at": "near k = (0, 0.17, 0.5)", "distance_to_the_next_conduction_band_eV": 0.5, "hole_mass_mₑ": 0.8, "hole_masses_by_direction_mₑ": {"at 5° from the normal to the bc plane": 0.69, "along b": 0.76, "at 5° from c": 1.0}, "hole_density_of_states_mass_mₑ": 0.76, "effective_density_of_valence_states_at_300_K_per_cm3": 1.7e+19, "valence_top_at": "zone-boundary point k = (0.5, 0, 0)", "distance_to_the_next_valence_band_eV": 0.07}, "ground_state": {"method": "r²SCAN", "program": "dft", "energy_above_hull_meV_per_atom": 44, "magnetic_order": "none"}, "notes_on_the_results": {"notes": ["The gap of these bands, 0.44 eV, is well under HSE06's with spin–orbit coupling, 0.78, so their edges may be other states than the real ones, or have other shapes.", "The remaining notes are on the crystal's structure and ground state.", "In r²SCAN, a gap as narrow as this crystal's is often half the real one, or less."], "on_the_method": {"known_error": "These bands' gap is far from HSE06's, which our tests don't cover, and a light band's mass can then be off by a factor of two or more."}}, "run_times": {"this_property": ["r²SCAN single point with band energies, 5 runs (12 atoms, 100 k-points): from 9 s (bands at 84 k-points) to 13 s (bands at 257 k-points) on 16 vCPUs (AMD EPYC), summing to 52 s.", "r²SCAN single point with band energies (12 atoms, 100 k-points, bands at 1 k-point): 10 s on 4 vCPUs (AMD EPYC).", "BoltzTraP2, band interpolation and Boltzmann transport (12 atoms, 4 bands, 588 irreducible k-points): 6 s on 4 vCPUs (AMD EPYC).", "Together these used 15 vCPU-minutes."]}}